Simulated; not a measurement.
{"formula": "Cs4IrO4", "space_group": "C2/m", "property": "a calculation that gave no result", "of": {"calculation": "magnetocrystalline anisotropy", "settings": {"functional": "r2SCAN", "self-consistent": false}}, "method": {"name": "magnetocrystalline anisotropy, for the crystal as relaxed in r²SCAN", "program": "our DFT code"}, "notes": ["The remaining notes are on the crystal's structure and ground state.", "The magnetic orders were compared without spin–orbit coupling, which is strong on Ir, and can change which is lowest.", "r²SCAN can choose the wrong magnetic order, or give one to a crystal that really has none."], "caution": "The crystal's structure or ground state is in some doubt; see the notes after the results.", "structure": {"cell": {"a": 10.432, "b": 6.727, "c": 6.739, "beta": 109.06}, "sites": [["Cs", "4i", 0.1907, 0, 0.5872], ["Cs", "4i", 0.3843, 0, 0.1559], ["Ir", "2a", 0, 0, 0], ["O", "8j", 0.108, 0.2014, 0.1797]], "relaxed_in": "r²SCAN", "starting_structure": "a calculated one from the Materials Project"}, "ground_state": {"method": "r²SCAN", "program": "our DFT code", "energy_above_hull_meV_per_atom": 0, "magnetic_order": "antiferromagnetic"}, "notes_on_the_results": {"notes": ["The anisotropy is not settled, since second variation couldn't be solved, and self-consistent runs alone aren't made for an order of so low a symmetry. The finest k-mesh has 36 points, with a smearing of 0.05 eV.", "The remaining notes are on the crystal's structure and ground state.", "An estimate puts this formula's other structure higher. It rests on a stored DFT result in VASP's r²SCAN, shifted by a fit to the scale of our DFT code's r²SCAN. Only the shift depends on a structure that a learned potential relaxed.", "Without a U, the gap in r²SCAN of a compound with moments on an open d shell can be several times too narrow."]}, "run_times": {"this_calculation": ["Our DFT code, r²SCAN single point with force-theorem magnetic anisotropy, stopped by an error (18 atoms, 36 k-points, spin-polarised): 40 s on 16 vCPUs (AMD EPYC).", "Our DFT code, r²SCAN single point (18 atoms, 36 k-points, spin-polarised): 16 s on 16 vCPUs (AMD EPYC).", "pymatgen, Ewald sums of magnetic dipoles: 1 s on 4 vCPUs (AMD EPYC).", "Together these used 15 vCPU-minutes."]}}